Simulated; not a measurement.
{"series": "A molecule breaks one of a surface atom's bonds (the etchant: H₂O; the surface: Ge(110), with one H on each top Ge atom; the site: 1; the bond: to *Ge (a back bond); the atom's end groups: H; the atom's bonds to the solid: 3)", "what_changes": "the proton's relay", "about": "These values are gathered from the members' own records, and the series may have further members that aren't given here. A pair of members is compared in the methods that have both. The methods disagree on it if two put it in opposite orders, each by more than any stated margin, and it's otherwise too close to tell if one is within that margin. Signs are counted likewise. A percentage is null where the mean size is within the margin. Agreement between methods doesn't show that they're right.", "quantities": [{"quantity": "the adsorption energy, in eV", "methods_and_checks": ["Plane-wave PAW DFT on slabs in VASP 6.6.1, with no zero-point terms. A learned potential proposed the structures, r²SCAN+rVV10 converged them, and any other method is a single point on those. Where 17 saddles from the same search were set against experiments, mostly for small molecules on silicon and metals, r²SCAN+rVV10's energy from the gas was off by 0.38 eV on average (70% of their mean size), and too low in 16. Against seven measured activation energies of eliminations from silanes, halodisilanes and germanes in the gas, r²SCAN+rVV10 with zero-point terms was off by 0.18 eV on average (8%), and missed our mark on the changes between like reactions (0.28 eV off, or about 100% of their mean size). On those molecules ωB97M-V (7%) and CCSD(T) (5%) met our marks. The highest step of one atom's removal didn't predict the measured activation energies of eight whole etches of Si and SiO₂, and missed our mark. Three of those, all by halogens or their atoms, had a stage for which no path to a stable product was found, and the other five were off by 0.8 eV on average (about 80%). These checks, and any counts of repeated searches, are from calculations in our DFT code, another code. The quickest 26 of 28 steps that were searched afresh in both codes had the same sort of outcome, though in one a search found only a part of the path. Their r²SCAN+rVV10 barriers and other energies differed by a mean 0.018 eV (under 2%), and by at most 0.05 eV but for two reaction energies (0.13 and 0.28 eV), whose searches probably found different products. The other 2 weren't compared. RPBE has no dispersion term, so can put a state that dispersion binds, as it does a large adsorbed molecule, far too high. The methods' agreement is therefore also counted without it. A value “on a cluster” is a hybrid's on the slab, corrected to the named method on a cluster that is cut from it, and so isn't independent of that hybrid's."], "members": [{"member": "H₂O", "r²SCAN+rVV10": -0.54, "HSE06-D3(BJ)": -0.5, "rev-vdW-DF2": -0.5, "RPBE": -0.09, "ωB97M-V on a cluster": -0.49}, {"member": "none", "note": "Its own record lists a doubt. Its path starts with one bond already parted, for which no saddle was located.", "r²SCAN+rVV10": -0.15, "HSE06-D3(BJ)": -0.13, "rev-vdW-DF2": -0.13, "RPBE": 0.04, "ωB97M-V on a cluster": -0.13}], "agreement": {"margin": 0.03, "all methods but RPBE and ωB97M-V on a cluster": {"on_each_member's_sign": {"agree": 2, "disagree": 0}, "on_each_pair's_order": {"agree": 1, "disagree": 0}}, "all methods": {"on_each_member's_sign": {"agree": 1, "disagree": 1}, "on_each_pair's_order": {"agree": 1, "disagree": 0}}, "HSE06-D3(BJ) against r²SCAN+rVV10": {"on_each_member's_sign": {"agree": 2, "disagree": 0}, "on_each_pair's_order": {"agree": 1, "disagree": 0}, "mean_difference": 0.03, "mean_absolute_difference_as_percent_of_the_mean_size": 8.7, "mean_absolute_difference_in_changes_between_members_as_percent_of_their_mean_size": 5.1}, "rev-vdW-DF2 against r²SCAN+rVV10": {"on_each_member's_sign": {"agree": 2, "disagree": 0}, "on_each_pair's_order": {"agree": 1, "disagree": 0}, "mean_difference": 0.03, "mean_absolute_difference_as_percent_of_the_mean_size": 8.7, "mean_absolute_difference_in_changes_between_members_as_percent_of_their_mean_size": 5.1}, "RPBE against r²SCAN+rVV10": {"on_each_member's_sign": {"agree": 1, "disagree": 1}, "on_each_pair's_order": {"agree": 1, "disagree": 0}, "mean_difference": 0.32, "mean_absolute_difference_as_percent_of_the_mean_size": 92.8, "mean_absolute_difference_in_changes_between_members_as_percent_of_their_mean_size": 66.7}, "ωB97M-V on a cluster against r²SCAN+rVV10": {"on_each_member's_sign": {"agree": 2, "disagree": 0}, "on_each_pair's_order": {"agree": 1, "disagree": 0}, "mean_difference": 0.035, "mean_absolute_difference_as_percent_of_the_mean_size": 10.1, "mean_absolute_difference_in_changes_between_members_as_percent_of_their_mean_size": 7.7}}}, {"quantity": "the reaction energy, in eV", "methods_and_checks": ["Plane-wave PAW DFT on slabs in VASP 6.6.1, with no zero-point terms. A learned potential proposed the structures, r²SCAN+rVV10 converged them, and any other method is a single point on those. Where 17 saddles from the same search were set against experiments, mostly for small molecules on silicon and metals, r²SCAN+rVV10's energy from the gas was off by 0.38 eV on average (70% of their mean size), and too low in 16. Against seven measured activation energies of eliminations from silanes, halodisilanes and germanes in the gas, r²SCAN+rVV10 with zero-point terms was off by 0.18 eV on average (8%), and missed our mark on the changes between like reactions (0.28 eV off, or about 100% of their mean size). On those molecules ωB97M-V (7%) and CCSD(T) (5%) met our marks. The highest step of one atom's removal didn't predict the measured activation energies of eight whole etches of Si and SiO₂, and missed our mark. Three of those, all by halogens or their atoms, had a stage for which no path to a stable product was found, and the other five were off by 0.8 eV on average (about 80%). These checks, and any counts of repeated searches, are from calculations in our DFT code, another code. The quickest 26 of 28 steps that were searched afresh in both codes had the same sort of outcome, though in one a search found only a part of the path. Their r²SCAN+rVV10 barriers and other energies differed by a mean 0.018 eV (under 2%), and by at most 0.05 eV but for two reaction energies (0.13 and 0.28 eV), whose searches probably found different products. The other 2 weren't compared. RPBE has no dispersion term, so can put a state that dispersion binds, as it does a large adsorbed molecule, far too high. The methods' agreement is therefore also counted without it. A value “on a cluster” is a hybrid's on the slab, corrected to the named method on a cluster that is cut from it, and so isn't independent of that hybrid's. A relay comes back unchanged, so it can't change this energy. Any differences here only show which forms of the surface and the product each case's search found."], "members": [{"member": "H₂O", "note": "It's to the lowest product found. The path's own is +0.57 eV in r²SCAN+rVV10.", "r²SCAN+rVV10": 0.52, "HSE06-D3(BJ)": 0.67, "rev-vdW-DF2": 0.48, "RPBE": 0.69}, {"member": "none", "note": "Its own record lists a doubt. It's to the lowest product found. The path's own is +0.59 eV in r²SCAN+rVV10. ", "r²SCAN+rVV10": 0.52, "HSE06-D3(BJ)": 0.66, "rev-vdW-DF2": 0.48, "RPBE": 0.69}], "agreement": {"margin": 0.03, "all methods but RPBE": {"on_each_member's_sign": {"agree": 2, "disagree": 0}, "on_each_pair's_order": {"agree": 0, "disagree": 0, "too_close_to_tell": 1}}, "all methods": {"on_each_member's_sign": {"agree": 2, "disagree": 0}, "on_each_pair's_order": {"agree": 0, "disagree": 0, "too_close_to_tell": 1}}, "HSE06-D3(BJ) against r²SCAN+rVV10": {"on_each_member's_sign": {"agree": 2, "disagree": 0}, "on_each_pair's_order": {"agree": 0, "disagree": 0, "too_close_to_tell": 1}, "mean_difference": 0.145, "mean_absolute_difference_as_percent_of_the_mean_size": 27.9, "mean_absolute_difference_in_changes_between_members_as_percent_of_their_mean_size": null}, "rev-vdW-DF2 against r²SCAN+rVV10": {"on_each_member's_sign": {"agree": 2, "disagree": 0}, "on_each_pair's_order": {"agree": 0, "disagree": 0, "too_close_to_tell": 1}, "mean_difference": -0.04, "mean_absolute_difference_as_percent_of_the_mean_size": 7.7, "mean_absolute_difference_in_changes_between_members_as_percent_of_their_mean_size": null}, "RPBE against r²SCAN+rVV10": {"on_each_member's_sign": {"agree": 2, "disagree": 0}, "on_each_pair's_order": {"agree": 0, "disagree": 0, "too_close_to_tell": 1}, "mean_difference": 0.17, "mean_absolute_difference_as_percent_of_the_mean_size": 32.7, "mean_absolute_difference_in_changes_between_members_as_percent_of_their_mean_size": null}}}]}